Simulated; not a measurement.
{"subject": "Diffusion of one Y adatom on W(100)", "series": ["Adatoms on W(100), in which the adatom changes", "Y adatoms on metals' bcc (100) faces, in which the substrate's metal changes"], "substrate": "The cell has W₉₆ and one adatom, in 12.65 × 12.65 Å at 90°, and is 23.4 Å high. It was cut from the bcc crystal (a = 3.162 Å in r²SCAN+rVV10), and its lowest 32 atoms are held. The clean slab was relaxed in each semilocal method, also from one random shake, after which it distorted by up to 0.27 Å in r²SCAN+rVV10 (which lowers the cell by 1.60 eV). Each method keeps its own lowest structure, and the others' began from r²SCAN+rVV10's. No other reconstruction was tried, whatever the real face does.", "method": {"r²SCAN+rVV10": "Plane-wave PAW in the DFT code, with a cutoff of 450 eV (the middle of a smooth one), 3 × 3 k-points centred on Γ, Gaussian smearing of 0.15 eV extrapolated to zero, and a dipole correction. Spin is collinear, with a free moment. Each site and saddle is converged to 0.03 eV/Å on DFT's own forces, and each saddle's DFT curvature along its path is negative or nearly zero, unless a doubt says otherwise. Forces had an SCF tolerance of 1e-6 eV an atom, which is looser than the default. Each energy had the default, and the program's search for lower electronic states. In a magnetic slab that search keeps the order of the slab's moments.", "PBEsol": "Converged in the same way at its own lattice constant (-0.2%), with a cutoff of 420 eV. Its points began at r²SCAN+rVV10's, and it had no search of its own for other sites or paths.", "RPBE": "Converged in the same way at its own lattice constant (+1.1%), with a cutoff of 420 eV. Its points began at r²SCAN+rVV10's, and it had no search of its own for other sites or paths.", "search": "The learned potential PET-MAD-S v1.6.0 and then PET-OMAD-S v1.0.0, corrected to this case's 21 r²SCAN+rVV10 points, proposed the structures. From 9 unlike places it found 1 site and traced 2 paths between sites, and 3 exchanges with one surface atom, of which DFT followed the lowest if it came within about 0.6 eV of the hops. Every energy here is DFT's, but which sites a saddle joins, and the stability of each point in other directions, rest on that corrected potential. An exchange that DFT didn't follow can still end far below the adatom's lowest site.", "left_out": "The energies have no zero-point or thermal part, and no spin–orbit coupling. The cell is neutral, and the surface has no defects but those named."}, "known_errors": ["Against 87 measured barriers on flat faces, mostly of metals, r²SCAN+rVV10's median error is 26% (0.08 eV), more often too high than too low, which misses our mark of 20%. Between cases that share an adatom or a substrate and differ by over 0.1 eV, it has the right order in 169 of 186 pairs, with a mean error of 47% of the mean difference. The measurements have errors too, and those of different laboratories sometimes differ severalfold. On the 67 that all three have, the median errors are 25% in r²SCAN+rVV10, 26% in PBEsol and 19% in RPBE.", "Against 26 measured adsorption energies of metal atoms, nearly all on metals, r²SCAN+rVV10's median error is 26% (0.53 eV; always guessing the measured median gives 15%), and it binds too strongly in 21. That misses our mark of 10%.", "A harder search from other starts, begun on another potential, was made for 24 random cases of this sort. It changed none of 31 barriers by over 0.03 eV, and 2 more had a value in only one of the searches. Rearranged structures are only met by chance, and it met one over 0.1 eV below the usual search's lowest in 1 of those cases. In one its lowest site was 1.6 eV (20%) higher.", "In 15 random cases on flat metals, two more layers with a finer k-mesh and more vacuum changed barriers by a mean of 0.01 eV (2% of their mean size) and at most 0.03 eV, and adsorption energies by a mean of 0.04 eV (1% or less of their mean size) and at most 0.14 eV. In 1 case the larger cell gave no barrier. In one more the two cells' lowest sites were unlike structures, 2.8 eV apart.", "In 11 random cases on flat metals, a wider cell changed barriers by a mean of 0.01 eV (3% of their mean size) and at most 0.07 eV, and adsorption energies by a mean of 0.04 eV (1% of their mean size) and at most 0.11 eV. In one more the two cells' lowest sites were unlike structures, 1.1 eV apart."], "meanings": "An adsorption energy is from the clean slab and the free atom, and is negative where the atom binds. A barrier for hopping is the highest saddle on the lowest route that was found from the adatom's lowest site to a copy of it, less that site's energy. A structure counts as rearranged, and not as a site, if an atom of the slab has left its place, or if the adatom lies over 2 Å below where it would touch the slab from above (by covalent radii).", "doubts": ["Some of these results are doubtful; see the notes after them."], "energies_eV": {"barrier for hopping, in the easiest direction": {"r²SCAN+rVV10": 0.718, "PBEsol": 0.865, "RPBE": 0.705}, "barrier for hopping, in any other direction": {"r²SCAN+rVV10": 1.053, "PBEsol": 1.117, "RPBE": 1.01}, "adsorption energy": {"r²SCAN+rVV10": -5.492, "PBEsol": -5.83, "RPBE": -4.761}}, "agreement_between_methods": ["The barrier for hopping spans 0.160 eV among these 3 methods, or 21% of their mean size.", "The adsorption energy spans 1.069 eV among these 3 methods, or 20% of their mean size.", "They agree on the sign of each energy that more than one of them gives."], "rates_per_second": {"about": "At 25, 100, 250 and 400 °C, for crossing one copy of that saddle from the site that its barrier counts from, by transition-state theory with no tunnelling or recrossing. Every method takes r²SCAN+rVV10's prefactors, which treat the adatom alone, on a held slab, as a quantum harmonic oscillator. The prefactors haven't been checked against measurements, and an error of 0.1 eV in a barrier changes a rate 49-fold at 25 °C and 5.6-fold at 400 °C.", "hopping, in the easiest direction": {"prefactor": "3.1e12, 3.1e12, 3.1e12, 3.1e12 (from vibrations of 2.8, 2.9 and 4.5 THz at the site, and 2.8 and 4.2 THz across the saddle)", "r²SCAN+rVV10": "2.3e0, 6.2e2, 3.7e5, 1.3e7", "PBEsol": "7.4e-3, 6.4e0, 1.4e4, 1.0e6", "RPBE": "3.8e0, 9.3e2, 5.0e5, 1.6e7", "fastest_over_slowest": "5.1e2, 1.4e2, 35, 16"}, "hopping, in any other direction": {"prefactor": "3.0e12, 3.0e12, 2.9e12, 2.9e12 (from vibrations of 2.8, 2.9 and 4.5 THz at the site, and 2.8 and 4.5 THz across the saddle)", "r²SCAN+rVV10": "4.7e-6, 1.8e-2, 2.1e2, 3.8e4", "PBEsol": "3.9e-7, 2.4e-3, 5.1e1, 1.3e4", "RPBE": "2.5e-5, 6.8e-2, 5.5e2, 8.1e4", "fastest_over_slowest": "64, 28, 11, 6.3"}}, "routes_in_r²SCAN+rVV10": {"barrier for hopping, in the easiest direction": "On the corrected potential the route has 2 moves, of 3.0 and 3.0 Å, and advances by (3.2, 3.2) Å.", "barrier for hopping, in any other direction": "On the corrected potential the route has 2 moves, of 3.3 and 3.0 Å, and advances by (6.3, 0.0) Å."}, "sites_and_saddles_in_r²SCAN+rVV10": {"lowest site": {"place": "a fourfold hollow", "nearest_neighbours_A": "1 W at 2.97, 3 W at 3.02, 1 W at 3.33", "height_over_the_clean_slab's_outermost_atom_A": 1.9, "most_displaced_atom_of_the_slab": "W, by 0.18 Å", "adatom's_Bader_charge_e": 1.18, "adatom's_Hirshfeld_moment_muB": -0.11, "cell's_moment_muB": 0.13, "change_in_the_work_function_eV": -0.58, "atoms_around_the_adatom_A": "Y 0.00 0.00 0.00; W -1.61 1.61 -1.92; W 1.66 -1.66 -1.89; W 1.47 1.82 -1.91; W -1.82 -1.47 -1.91; W -0.08 0.08 -3.33"}, "saddle of the hop in the easiest direction": {"energy_over_the_lowest_site_eV": 0.718, "place": "a bridge", "nearest_neighbours_A": "2 W at 2.83", "height_over_the_clean_slab's_outermost_atom_A": 2.15, "most_displaced_atom_of_the_slab": "W, by 0.11 Å", "adatom's_Bader_charge_e": 1.23, "adatom's_Hirshfeld_moment_muB": -0.22, "cell's_moment_muB": 13.21, "change_in_the_work_function_eV": -0.69, "adatom's_rough_share_of_the_motion_along_the_path": 0.97, "atoms_around_the_adatom_A": "Y 0.00 0.00 0.00; W -1.80 0.19 -2.17; W 1.80 -0.19 -2.17; W -1.40 2.88 -2.10; W 1.40 -2.88 -2.10; W -0.04 -1.55 -3.65; W 0.04 1.55 -3.65; W 1.38 3.29 -2.14; W -1.38 -3.29 -2.14"}, "saddle of the hop in another direction": {"energy_over_the_lowest_site_eV": 1.053, "place": "a bridge", "nearest_neighbours_A": "2 W at 2.79", "height_over_the_clean_slab's_outermost_atom_A": 2.2, "most_displaced_atom_of_the_slab": "W, by 0.28 Å", "adatom's_Bader_charge_e": 1.14, "adatom's_Hirshfeld_moment_muB": -0.34, "cell's_moment_muB": 0.31, "change_in_the_work_function_eV": -0.68, "adatom's_rough_share_of_the_motion_along_the_path": 0.97, "atoms_around_the_adatom_A": "Y 0.00 0.00 0.00; W -0.16 -1.67 -2.22; W 0.16 1.67 -2.22; W -1.59 0.02 -3.64; W 1.59 -0.02 -3.64; W -2.88 -1.75 -2.15; W 2.88 1.75 -2.15"}}, "clean_surface": {"work_function_eV": {"r²SCAN+rVV10": 4.43, "PBEsol": 4.42, "RPBE": 4.17}, "top_layer's_d_band_centre_from_the_Fermi_level_eV": {"r²SCAN+rVV10": {"W": 0.11}}, "largest_Hirshfeld_moment_of_an_atom_muB": {"r²SCAN+rVV10": 0.47, "PBEsol": 0.0, "RPBE": 0.0}}, "free_atom": {"moment_muB": {"r²SCAN+rVV10": 1.0, "PBEsol": 1.0, "RPBE": 1.0}}, "notes_on_the_results": {"doubts": ["For the saddle of the hop in another direction, the program warned in r²SCAN+rVV10 of cancelled moments.", "For the clean slab, the program warned in r²SCAN+rVV10 that a lower electronic state was seen but not reached.", "For the lowest site, the program warned in r²SCAN+rVV10 that it couldn't confirm the electronic state as the lowest.", "The clean slab is magnetic in r²SCAN+rVV10 (up to 0.47 μB on an atom), but not in PBEsol and RPBE. That magnetism may be an error of the functional, which its values then carry."]}, "run_times": ["r²SCAN+rVV10 relaxation of a bulk metal in the DFT code (1 atoms): 9 s on 8 vCPUs (AMD EPYC).", "r²SCAN+rVV10 relaxation of a clean slab (96 atoms): 1,709 s on 16 vCPUs (AMD EPYC).", "search for sites and paths on the learned potential PET-MAD-S v1.6.0 (97 atoms): 140 s on 8 vCPUs (Intel Xeon).", "r²SCAN+rVV10 single points that steer the search in the DFT code, 5 runs (97 atoms): 23 to 103 s each on one H100.", "search for sites and paths on the learned potential PET-OMAD-S v1.0.0, corrected to the DFT points so far, 2 runs (97 atoms): 216 to 607 s each on 8 vCPUs (AMD EPYC, Intel Xeon).", "r²SCAN+rVV10 points that settle a minimum, and its search for lower states, in the DFT code (97 atoms): 237 s on one H100.", "r²SCAN+rVV10 points that settle a saddle, and its search for lower states, in the DFT code, 2 runs (97 atoms): 197 to 205 s each on one H100.", "r²SCAN+rVV10 single point of a clean slab, with the search for lower states, in the DFT code (96 atoms): 4,902 s on 16 vCPUs (AMD EPYC).", "r²SCAN+rVV10 states of a free atom in the DFT code (1 atoms): 132 s on 8 vCPUs (Intel Xeon).", "r²SCAN+rVV10 single points for the adatom's vibrations in the DFT code, 3 runs (97 atoms): 63 to 105 s each on one H100.", "PBEsol relaxation of a bulk metal in the DFT code (1 atoms): 8 s on 8 vCPUs (AMD EPYC).", "PBEsol relaxation of a clean slab, 2 runs (96 atoms): 51 to 537 s each on 16 vCPUs (AMD EPYC).", "PBEsol single point of a clean slab, with the search for lower states, in the DFT code (96 atoms): 509 s on 16 vCPUs (AMD EPYC).", "PBEsol states of a free atom in the DFT code (1 atoms): 35 s on 8 vCPUs (Intel Xeon).", "PBEsol points that settle a minimum, and its search for lower states, in the DFT code (97 atoms): 65 s on one H100.", "PBEsol points that settle a saddle, and its search for lower states, in the DFT code, 2 runs (97 atoms): 58 to 65 s each on one H100.", "RPBE relaxation of a bulk metal in the DFT code (1 atoms): 7 s on 8 vCPUs (AMD EPYC).", "RPBE relaxation of a clean slab, 2 runs (96 atoms): 40 to 506 s each on 16 vCPUs (AMD EPYC).", "RPBE single point of a clean slab, with the search for lower states, in the DFT code (96 atoms): 444 s on 16 vCPUs (AMD EPYC).", "RPBE states of a free atom in the DFT code (1 atoms): 20 s on 8 vCPUs (AMD EPYC).", "RPBE points that settle a minimum, and its search for lower states, in the DFT code (97 atoms): 49 s on one H100.", "RPBE points that settle a saddle, and its search for lower states, in the DFT code, 2 runs (97 atoms): 46 to 52 s each on one H100."]}